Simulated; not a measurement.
{"formula": "Li2InGaO4", "space_group": "P2/m", "property": "spin–orbit splittings at the band edges", "method": {"name": "r²SCAN with spin–orbit coupling", "program": "dft", "known_error": "In our tests on 11 semiconductors with no atom heavier than tellurium, r²SCAN's split-off energies were typically 5% under the measured ones (in Carrier and Wei, arXiv:cond-mat/0403409), while its gaps are usually too narrow, and its spin splittings have had only one test against measurement (Sakano et al., arXiv:1205.3005)."}, "notes": ["The bands, and so the gap, were made self-consistent with spin–orbit coupling, with no atom moved.", "The crystal has an inversion, which with time reversal keeps every level twofold, so no band's spins are split.", "The remaining notes are on the crystal's structure and ground state.", "The gap in r²SCAN is typically 20 to 30% too narrow, by our tests."], "structure": {"cell": {"a": 5.212, "b": 3.042, "c": 5.299, "beta": 110.08}, "sites": [["Li", "1a", 0, 0, 0], ["Li", "1f", 0, 0.5, 0.5], ["In", "1e", 0.5, 0.5, 0], ["Ga", "1g", 0.5, 0, 0.5], ["O", "2m", 0.2667, 0, 0.7323], ["O", "2n", 0.2707, 0.5, 0.2714]], "relaxed_in": "r²SCAN", "starting_structure": "a calculated one from the Alexandria database"}, "values": {"r²SCAN_gap_without_the_coupling_eV": 3.57, "r²SCAN_gap_with_the_coupling_eV": 3.57, "valence_top_at": "Γ", "conduction_bottom_at": "Γ", "valence_spin_splitting_meV": 0, "valence_spin_splitting_coefficient_α_eV_Å": 0, "conduction_spin_splitting_meV": 0, "conduction_spin_splitting_coefficient_α_eV_Å": 0}, "ground_state": {"method": "r²SCAN", "program": "dft", "energy_above_hull_meV_per_atom": 67, "magnetic_order": "none"}, "notes_on_the_results": {"notes": ["Without the coupling, neither edge is a threefold level that lies clear of the other bands, so no split-off energy is given."]}, "run_times": {"this_property": ["r²SCAN+SOC single point with band energies (8 atoms, 120 k-points, with a search for the band edges over many further k-points): 7 s on 16 vCPUs (Intel Xeon)."]}}